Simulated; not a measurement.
{"formula": "Rh4Ir4Pt5", "space_group": "I4/m", "property": "relaxed structure and formation energy", "method": {"name": "r²SCAN", "program": "dft", "known_error": "On alloys and other crystals with few anions or none in our tests, it missed measured formation enthalpies by 0.05 eV per atom and volumes by 1.5% on average. Its competing phases and elements may have used any of our builds. Put on one zero, their energies agreed within 0.13 meV per atom in nine of ten, but about one magnetic run in fifty ended in another state."}, "notes": ["A learned potential took the relaxation's first steps, and DFT finished it. No distortion of lower symmetry was looked for, except any that an order of spins or orbitals brings, so the crystal may be unstable against one.", "The values with spin–orbit coupling rest on a further run, with no atom moved. All the others leave it out.", "The hull is built from a list of measured and predicted phases of these elements, in the same method. Most of those were relaxed by a learned potential and then loosely by DFT, which in a few left the potential's cell as it was.", "In our tests the cohesive energies of 22 transition metals missed by 0.4 eV per atom on average, and a compound carries its elements' errors in proportion.", "The states at the Fermi level are averaged over about 0.1 eV.", "A label such as Pt1 counts that element's sites, in the structure's order.", "The formation energy is relative to fcc Rh, fcc Ir and fcc Pt.", "Our list of phases has no other structure of this formula, so none was compared."], "values": {"formation_energy_eV_per_atom": -0.012, "energy_above_hull_meV_per_atom": 20, "cohesive_energy_eV_per_atom": 6.06, "band_gap_eV": 0.0, "states_at_fermi_level_per_eV_per_atom": 1.24, "unenhanced_sommerfeld_coefficient_mJ_per_K2_per_mol_of_atoms": 2.92, "density_g_per_cm3": 19.05, "volume_Å3_per_atom": 14.45, "magnetic_order": "none", "formation_energy_with_spin_orbit_eV_per_atom": -0.017, "band_gap_with_spin_orbit_eV": 0.0, "states_at_fermi_level_with_spin_orbit_per_eV_per_atom": 1.26, "dimensions_of_bonding": 3, "is_polar": false, "nearest_neighbours_Å": {"Ir–Ir": 2.68, "Rh–Rh": 2.68, "Rh–Pt": 2.69, "Pt–Pt": 2.75}, "neighbours": {"Rh": "2 Rh at 2.68 Å, 6 Pt at 2.69 to 2.79 Å and 4 Ir (3 at 2.73 and 1 at 2.76 Å) [cuboctahedron]", "Ir": "5 Ir (1 at 2.68 and 4 at 2.70 Å), 3 Pt (1 at 2.71 and 2 at 2.72 Å) and 4 Rh (3 at 2.73 and 1 at 2.76 Å) [cuboctahedron]", "Pt1": "8 Pt at 2.75 Å and 4 Rh at 2.79 Å [cuboctahedron]", "Pt2": "5 Rh (1 at 2.69, 2 at 2.74 and 2 at 2.78 Å), 3 Ir (1 at 2.71 and 2 at 2.72 Å) and 4 Pt (2 at 2.75 and 2 at 2.78 Å) [cuboctahedron]"}, "lowest_mixture_of_other_formulas": [{"formula": "Rh2IrPt", "space_group": "P4/mmm", "share_of_atoms": 0.426, "formation_energy_eV_per_atom": -0.05, "structure_is_from": "our own calculations"}, {"formula": "RhPt4", "space_group": "I4/m", "share_of_atoms": 0.348, "formation_energy_eV_per_atom": -0.02, "structure_is_from": "Alexandria"}, {"formula": "RhIr8", "space_group": "I4/mmm", "share_of_atoms": 0.226, "formation_energy_eV_per_atom": -0.012, "structure_is_from": "Alexandria"}], "energy_above_that_mixture_meV_per_atom": 20}, "structure": {"cell": {"a": 9.873, "c": 3.856}, "sites": [["Rh", "8h", 0.157, 0.2346, 0], ["Ir", "8h", 0.0741, 0.6138, 0], ["Pt", "2a", 0, 0, 0], ["Pt", "8h", 0.304, 0.4641, 0]], "relaxed_in": "r²SCAN", "before_relaxation": {"source": "a calculated one from the Alexandria database", "space_group": "I4/m", "cell": {"a": 9.957, "c": 3.892}, "sites": [["Rh", "8h", 0.1565, 0.2343, 0], ["Ir", "8h", 0.0741, 0.6135, 0], ["Pt", "2a", 0, 0, 0], ["Pt", "8h", 0.3038, 0.464, 0]]}}, "notes_on_the_results": {"notes": ["No lower state came from starting with parallel or opposed spins."]}, "run_times": {"relaxation_and_ground_state": ["The learned potential PET-MAD, first guess at the structure, which DFT may not use (13 atoms): 9 s on 4 vCPUs (Intel Xeon).", "r²SCAN single point, 11 runs (13 atoms): from 8 s (180 k-points, light settings) to 43 s (180 k-points, spin-polarised, light settings) on 4 vCPUs, summing to 3.9 min.", "r²SCAN single point, 9 runs: from 11 s (13 atoms, 180 k-points, spin-polarised, light settings) to 31 s (26 atoms, 96 k-points, spin-polarised, light settings) on 16 vCPUs, summing to 2.7 min.", "r²SCAN relaxation, 2 runs (13 atoms, 4 steps): 11 s (192 k-points) and 26 s (648 k-points) on 16 vCPUs (Intel Xeon).", "r²SCAN single point with band energies (13 atoms, 320 k-points, bands at 195 k-points): 16 s on 16 vCPUs (AMD EPYC).", "r²SCAN single point with density of states (13 atoms, 162 k-points, 1,296-point k-mesh for the density of states): 19 s on 16 vCPUs (Intel Xeon).", "r²SCAN+SOC single point with density of states (13 atoms, 162 k-points, 1,296-point k-mesh for the density of states): 64 s on 16 vCPUs (Intel Xeon).", "Together these used 96 vCPU-minutes."]}}